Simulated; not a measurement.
{"formula": "Dy4RhIn", "space_group": "F-43m", "property": "optical response and colour of a metal", "method": {"name": "r²SCAN", "program": "our DFT code", "known_error": "In our tests on 21 metals, its reflectance near 633 nm missed the measured one by 4 percentage points in the median, but by 19 to 28 in copper, TiN and AuAl₂, and in an earlier test by 38 in VN."}, "notes": ["The spectrum is that of independent particles, without local fields or spin–orbit coupling. The free electrons' damping isn't calculated, but taken as 0.1 eV. The transitions between bands are smeared by 0.1 eV, and their lifetimes, which would smooth peaks and dips, are left out.", "A reflectance is a flat surface's at normal incidence, and the colour is that of its mirror reflection in daylight. They and ε are means over polarisations. The film is free-standing and has that mean ε, and the sunlight is AM1.5G. The sphere is far smaller than the wavelength, and a value for a range is a mean over photon energy. The dip is the lowest clear local minimum from 390 to 750 nm, and its place is only rough.", "The 4f electrons of Dy are held in the core, so every transition from or to them is missing.", "The lowest plasmon is taken as the first energy at which ε₁ rises through zero with an ε₂ under 2, or under 5 if that zero is sharp. The strongest peak of energy loss can lie far higher. Over 8 eV ε₁ often grazes zero, so the plasmon can be many eV wide, and another zero could have counted. Its energy hasn't been tested against measurement.", "The remaining notes are on the crystal's structure and ground state.", "Dy is calculated as trivalent, with its 4f electrons held in the core, so their moment and levels are left out. Its PAW file is pslibrary's, regenerated with an added f projector that was set by agreement with VASP."], "structure": {"cell": {"a": 13.578}, "sites": [["Dy", "16e", 0.0992, 0.0992, 0.0992], ["Dy", "24f", 0.3115, 0, 0], ["Dy", "24g", 0.5606, 0.25, 0.25], ["Rh", "16e", 0.8922, 0.8922, 0.8922], ["In", "16e", 0.3327, 0.3327, 0.3327]], "relaxed_in": "r²SCAN", "starting_structure": "a calculated one from the Materials Project"}, "values": {"unscreened_plasma_energy_of_free_electrons_eV": 1.3, "lowest_plasmon_eV": 12.67, "interband_onset_eV": null, "reflectance_percent": {"450 nm": 57, "550 nm": 50, "633 nm": 45, "650 nm": 46}, "permittivity_at_633_nm": {"ε1": 3.5, "ε2": 15}, "dip_in_reflectance": {"wavelength_nm": 630, "reflectance_percent": 45}, "interband_ε2": {"0.5 eV": 80, "0.75 eV": 49, "1 eV": 40, "1.25 eV": 34, "1.5 eV": 22, "2 eV": 15, "3 eV": 13, "5 eV": 7.4}, "colour_CIELAB": {"L*": 76, "a*": -2, "b*": -6, "C*": 7}, "sunlight_absorbed_by_an_opaque_piece_percent": 43, "daylight_through_a_10_nm_film_percent": 24, "absorption_of_a_small_sphere_in_water_um2_per_um3": {"400 to 700 nm": 15, "700 to 1350 nm": 5.8}, "mean_interband_ε2_from_800_to_2500_nm": 43}, "ground_state": {"method": "r²SCAN", "program": "our DFT code", "energy_above_hull_meV_per_atom": 0, "magnetic_order_without_4f_moments": "none"}, "notes_on_the_results": {"notes": ["The mean ε₁ first rises through zero at 0.81 eV, but with an ε₂ of 42 that is too damped to count as a plasmon. The lowest zero that is sharp, or has little loss, is the plasmon at 12.67 eV.", "Up to 8 eV, the mean ε₂ of the transitions between bands has a local peak of 20 at 2.4 eV. It is already over 1 at 0.3 eV, the lowest energy that is looked at, so no onset is given. A clear window, in which it stays under 1 just above the plasmon, is looked for only where the plasmon lies under 5 eV.", "Between 0.5 and 5 eV, a small sphere of it in water absorbs with its most prominent peak at 1.87 eV, where its cross-section for each volume is 12 μm² per μm³ and ε is 1.4 + 15i. By 5 eV that cross-section has risen further, to 73. The sphere's plasmon needs ε₁ near −3.5 and a small ε₂."]}, "run_times": {"this_property": ["Our DFT code, r²SCAN single point with independent-particle optics (24 atoms, 5×5×5 k-mesh, 420 bands, k·p interpolation between the k-points): 4.5 min on 4 vCPUs (AMD EPYC)."]}}